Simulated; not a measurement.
{"formula": "Sr3Hf2TiO9", "space_group": "P-3m1", "property": "refractive index and optical absorption", "method": {"name": "r²SCAN by independent particles, moved to HSE06's gap, without excitons, local fields, phonons or spin–orbit coupling", "program": "dft", "known_error": "In our tests on 54 crystals with direct gaps over 1.2 eV, it missed the refractive index measured below the gap by 3% on average, while Abbe numbers were about a quarter too high, and absorption near the edge was often only half the measured."}, "notes": ["The onsets share the error of HSE06's gap. In our tests on 35 oxides of early transition metals to which it gave over 4 eV, HSE06's gap was always wider than the measured one, mostly an edge of absorption, by 1.0 eV on average.", "Coordinates of k are in the reciprocal axes of the conventional cell.", "The remaining notes are on the crystal's structure and ground state.", "In a wide-gap oxide of Ti, V, Nb, Ta, Mo or W, the gap in r²SCAN is typically 0 to 15% below the measured edge of absorption, by our tests."], "structure": {"cell": {"a": 5.72, "c": 7.015}, "sites": [["Sr", "1a", 0, 0, 0], ["Sr", "2d", "1/3", "2/3", 0.3375], ["Hf", "2d", "1/3", "2/3", 0.8277], ["Ti", "1b", 0, 0, 0.5], ["O", "3e", 0.5, 0, 0], ["O", "6i", 0.162, 0.838, 0.66]], "relaxed_in": "r²SCAN", "starting_structure": "a calculated one from the Alexandria database"}, "values": {"refractive_index_at_long_wavelengths": 2.03, "electronic_permittivity": 4.11, "refractive_index_at_589_nm": 2.07, "birefringence_at_long_wavelengths": 0.001, "birefringence_at_589_nm": 0.001, "abbe_number": 32, "onset_of_direct_absorption_at_1_per_μm_eV": 4.66, "onset_above_band_gap_eV": 0.33, "onset_of_direct_absorption_at_10_per_μm_eV": 4.95, "direct_absorption_at_589_nm_per_μm": 0, "efficiency_of_an_ideal_solar_cell_0.5_μm_thick_by_direct_absorption_percent": 0.0}, "ground_state": {"method": "r²SCAN", "program": "dft", "energy_above_hull_meV_per_atom": 31, "magnetic_order": "none"}, "notes_on_the_results": {"notes": ["Every transition is moved up by 1.13 eV, which makes the least direct gap 4.54 eV, as in HSE06. The band gap in HSE06 is 4.34 eV, and without phonons nothing is absorbed between the two.", "The transition across r²SCAN's least direct gap, at a point near k = (0, 0.07, 0.17), is forbidden or nearly so: its Kane energy 2|p|²/m is under 0.01 eV. The first transition at that point whose mean Kane energy is 1 eV or more lies 1.11 eV higher.", "Up to 12 eV, the mean ε₂, smoothed, has peaks of 4.1 at 5.8 eV and 10 at 8.5 eV."]}, "run_times": {"this_property": ["HSE06 single point with band energies (15 atoms, 36 k-points, bands at 3 k-points): 27 s on 16 vCPUs (AMD EPYC).", "r²SCAN single point with independent-particle optics, 2 runs (15 atoms, 100 k-points): 20 s (1 k-point for the optics, 54 empty bands) and 11 min (74 empty bands) on 4 vCPUs (AMD EPYC).", "Together these used 53 vCPU-minutes."]}}